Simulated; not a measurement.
{"title": "Infrared bands before and after a step. Dissociative adsorption, on bare monoclinic HfO₂(-111): HfCl₄ dissociates at its bond to Cl", "sort": "dissociative adsorption", "process": "Steps of this sort occur in chemical vapour and atomic layer deposition. These molecules and this surface are one of many combinations that were calculated for comparison, and need not be a working process.", "equation": "HfCl₄ → HfCl₃* + Cl*", "notation": "A star marks what is bound to the surface.", "surface": "bare monoclinic HfO₂(-111)", "molecules": ["HfCl₄, hafnium tetrachloride"], "series": [{"series": "on several surfaces: HfCl₄ dissociates at its bond to Cl", "what_changes": "the surface", "here": "bare monoclinic HfO₂(-111)"}, {"series": "on bare monoclinic HfO₂(-111): MCl₄ dissociates at its bond to Cl", "what_changes": "the central atom M", "here": "Hf"}, {"series": "on bare monoclinic HfO₂(-111): HfL₄ dissociates at its bond to L", "what_changes": "the ligand L", "here": "Cl"}, {"series": "on bare monoclinic HfO₂(-111): HfCl₄ loses one Cl after another, the first as it arrives from the gas", "what_changes": "the number of ligands already lost", "here": 0}], "method": {"structures": "The slab was cut from the bulk crystal, with 3 trilayers, of which the lowest is held. Its back is bare and relaxed. The cell has r²SCAN+rVV10's own lattice constants. A learned potential (or in a few steps a rule) proposed the step's product, and r²SCAN+rVV10 in our DFT code relaxed it and the surface before the step. Lower forms may exist. The periodic cell is 11.87 by 12.09 Å at 114°, with about 10 Å of vacuum along z. For this record each method relaxed all but the 36 held atoms again, in that same cell, by our quasi-Newton optimiser on VASP's forces, to 0.015 eV/Å unless a doubt says otherwise.", "dft": "Plane-wave PAW DFT in VASP 6.6.1, with a cutoff of 520 eV, the Γ point alone, Gaussian smearing of 0.01 eV, a dipole correction, and no spin unless a note says so. A value is r²SCAN+rVV10's unless it names another method.", "vibrations": "Each method's force constants are from central differences of its forces, at ±0.03 Å, or ±0.015 Å for an H on C, N, O, F or another H. Only the atoms whose positions are listed move: the added and the reacting groups, some other groups whose bond to H the step stretches, shortens or turns, and some of the atoms that hold them. The others are held in place, and atoms that a translation of the slab relates share their constants.", "bands": "A band gathers nearby modes with one assignment, and gives their summed intensity and their mean wavenumber, weighted by the intensities of r²SCAN+rVV10's modes. Another method's modes, and those with every moving H replaced by D, are matched by overlap, and left out where that is poor. Modes under 300 cm⁻¹ aren't given, nor the slab's own, nor most that are dark because like groups move out of phase. A band's coupling is the kinetic energy that the held neighbours would have as free masses, as a share of its own. It's stated from 4%, where the band is less sure, and the band is left out from 8%, or from 30% for a ligand's own motion. Some that are given still lie among the slab's own phonons, and would mix with them.", "assignments": "Our code makes the assignments, by each bond's share of the potential energy and the bends' kinetic energies. Shares are rough for bends, and for bonds in a ring or a bridge, so a name with a share under half is unsure too. “On” lists a group's bonded neighbours, and a dash says nothing of a bond's order. Symmetric and antisymmetric compare a bridge's bonds to like atoms, and otherwise the like bonds of the atom that is named first. A skeletal bend changes the directions of the named atom's bonds to heavy atoms. Its share is scaled down above 1100 cm⁻¹, where such motion is mostly recoil. A force constant is the Cartesian one between the bond's two atoms, along the bond, and not a valence one.", "intensities": "An intensity is the usual double-harmonic one, per mole of cells, for only the named directions of the field. The normal one is from the slope of the whole cell's dipole, so it includes the slab's screening, and is that for a field in the vacuum. The in-plane one sums both directions, from PBEsol's Born charges by perturbation theory, with no dipole correction. These are rough on so few k-points, and what their sum misses zero by is taken off the slab's own heavy atoms."}, "known_errors": ["Against 27 measured bands of groups on oxides and nitrides, mostly as powders or films, r²SCAN+rVV10's wavenumbers (with anharmonicity for stretches of H, and otherwise harmonic) are a median 1.5% off, or 27 cm⁻¹, with 11 too high. 25 are within 6%, and the worst is 9% off. Of 24 differences of 20 cm⁻¹ or more between like bands, 19 have the right sign, and their median error is 60%. 2 more measured bands couldn't be matched with a calculated one. 1 hadn't finished, and couldn't turn the verdict. That missed our marks, which were a median of 2.5%, nine in ten within 6%, four signs in five, and differences to 50%.", "Intensities weren't checked on surfaces. In 21 measured bands of 8 small gases, r²SCAN+rVV10's are a median 18% off, and lie between 0.7 and 1.6 times the measured ones, which are themselves unsure by 10 to 20%.", "On 10 structures, letting one more shell of atoms move moved the bands above 1200 cm⁻¹ by a median of under 0.1% (at most 0.9%), and moved or split the lower ones by a median 0.7% (at most 7.4%). The former's intensities of over 10 km/mol changed by a median of under 1% (at most 87%).", "On 10 structures, a cutoff of 800 eV with finer grids (or on a metal a finer k-mesh and semicore shells) moved the bands above 1200 cm⁻¹ by a median 0.4% (at most 0.9%), and moved or split the lower ones by a median 0.2% (at most 2.1%). The former's intensities of over 10 km/mol changed by a median 3% (at most 25%).", "Wavenumbers are unscaled, and are for this one structure at rest, with its periodic images moving in phase. Overtones, Fermi resonances, line widths, temperature, other conformers and sites, and coupling to groups that are held are all left out."], "after_the_step": {"moving_atoms": "Hf₆O₂Cl₄", "modes_given": "3 of 36", "bands": [{"assignment": "antisymmetric Hf–O stretch of O on three Hf", "at": "O107", "share_percent": 54, "mixed_with": "skeletal bend at Hf on seven O (23%)", "modes": 1, "harmonic_per_cm": {"r²SCAN+rVV10": 698, "rev-vdW-DF2": 678, "PBEsol": 681}, "normal_intensity_km_per_mol": {"r²SCAN+rVV10": 84, "rev-vdW-DF2": 76, "PBEsol": 75}, "in_plane_intensity_km_per_mol": {"PBEsol": 340}, "bond_Å": {"r²SCAN+rVV10": 1.95, "rev-vdW-DF2": 1.961, "PBEsol": 1.954}, "force_constant_eV_per_Å2": 16.4}, {"assignment": "antisymmetric Hf–O stretch of O on four Hf", "at": "O104", "share_percent": 63, "mixed_with": "antisymmetric Hf–O stretch of O on three Hf (18%)", "coupling_percent": 8, "modes": 1, "harmonic_per_cm": {"r²SCAN+rVV10": 463, "rev-vdW-DF2": 447, "PBEsol": 448}, "normal_intensity_km_per_mol": {"r²SCAN+rVV10": 0.8, "rev-vdW-DF2": 0.7, "PBEsol": 0.6}, "in_plane_intensity_km_per_mol": {"PBEsol": 430}, "bond_Å": {"r²SCAN+rVV10": 2.23, "rev-vdW-DF2": 2.239, "PBEsol": 2.231}, "force_constant_eV_per_Å2": 2.6}, {"assignment": "Hf–Cl stretch of Cl on Hf", "at": "Cl111", "modes": 1, "harmonic_per_cm": {"r²SCAN+rVV10": 398, "rev-vdW-DF2": 389, "PBEsol": 394}, "normal_intensity_km_per_mol": {"r²SCAN+rVV10": 34, "rev-vdW-DF2": 30, "PBEsol": 31}, "in_plane_intensity_km_per_mol": {"PBEsol": 78}, "bond_Å": {"r²SCAN+rVV10": 2.311, "rev-vdW-DF2": 2.319, "PBEsol": 2.308}, "force_constant_eV_per_Å2": 16.0}], "strongest_left_out_for_their_coupling": ["antisymmetric Hf–O stretch of O on four Hf", "Hf–O stretch of O on four Hf", "Hf–Cl stretch of Cl on Hf"], "agreement": "rev-vdW-DF2's wavenumbers lie a mean 2.9% below r²SCAN+rVV10's, and it agrees on the order of 1 of 1 pair of bands 20 to 200 cm⁻¹ apart. PBEsol's wavenumbers lie a mean 2.2% below r²SCAN+rVV10's, and it agrees on the order of 1 of 1 pair of bands 20 to 200 cm⁻¹ apart.", "positions_Å": "Hf83 2.05 9.05 11.87; Hf89 2.64 13.01 12.15; Hf92 5.18 10.63 12.41; Hf97 -0.65 10.87 12.76; Hf98 5.11 7.05 12.65; O104 3.70 9.03 13.29; O107 1.25 10.00 13.56; Hf109 2.78 10.09 14.77; Cl110 -1.22 10.79 15.12; Cl111 2.27 8.71 16.55; Cl112 5.21 10.70 15.09; Cl113 2.41 12.54 14.87"}, "notes": ["No bands were calculated before the step, where the reacting site has only bare atoms."], "run_times": ["r²SCAN+rVV10 relaxation in VASP, after a rough warm-up in PBEsol (113 atoms): 1,326 s on 32 vCPUs (Intel Xeon).", "r²SCAN+rVV10 force constants and dipole derivatives by finite differences in VASP, after a rough warm-up in PBEsol, 3 runs (113 atoms): 10,178 to 11,149 s each on 32 vCPUs (AMD EPYC).", "rev-vdW-DF2 relaxation in VASP, after a rough warm-up in PBEsol (113 atoms): 4,040 s on 16 vCPUs (AMD EPYC).", "rev-vdW-DF2 force constants and dipole derivatives by finite differences in VASP, after a rough warm-up in PBEsol, 2 runs (113 atoms): 9,386 to 17,144 s each on 16 vCPUs (AMD EPYC, Intel Xeon).", "PBEsol relaxation in VASP, after a rough warm-up in PBEsol (113 atoms): 906 s on 16 vCPUs (AMD EPYC).", "PBEsol force constants and dipole derivatives by finite differences in VASP, after a rough warm-up in PBEsol, 2 runs (113 atoms): 3,772 to 10,898 s each on 16 vCPUs (AMD EPYC, Intel Xeon).", "PBEsol Born charges by perturbation theory in VASP, after a rough warm-up in PBEsol (113 atoms): 6,474 s on 16 vCPUs (Intel Xeon)."]}